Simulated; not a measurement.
{"formula": "Rb2KCaBr5", "space_group": "Immm", "property": "spin–orbit splittings at the band edges", "method": {"name": "r²SCAN with spin–orbit coupling", "program": "dft", "known_error": "In our tests on 11 semiconductors with no atom heavier than tellurium, r²SCAN's split-off energies were typically 5% under the measured ones (in Carrier and Wei, arXiv:cond-mat/0403409), while its gaps are usually too narrow, and its spin splittings have had only one test against measurement (Sakano et al., arXiv:1205.3005)."}, "notes": ["The bands, and so the gap, were made self-consistent with spin–orbit coupling, with no atom moved.", "The crystal has an inversion, which with time reversal keeps every level twofold, so no band's spins are split.", "The remaining notes are on the crystal's structure and ground state.", "The gap of a halide in r²SCAN+rVV10 is typically 25 to 35% too narrow, by our tests."], "structure": {"cell": {"a": 5.447, "b": 7.842, "c": 16.343}, "sites": [["Rb", "4i", 0, 0, 0.2946], ["K", "2b", 0, 0.5, 0.5], ["Ca", "2d", 0.5, 0, 0.5], ["Br", "2c", 0.5, 0.5, 0], ["Br", "8l", 0, 0.2457, 0.1262]], "relaxed_in": "r²SCAN+rVV10", "starting_structure": "a calculated one from the Alexandria database"}, "values": {"r²SCAN_gap_without_the_coupling_eV": 4.36, "r²SCAN_gap_with_the_coupling_eV": 4.33, "valence_top_at": "Γ", "conduction_bottom_at": "Γ", "valence_spin_splitting_meV": 0, "valence_spin_splitting_coefficient_α_eV_Å": 0, "conduction_spin_splitting_meV": 0, "conduction_spin_splitting_coefficient_α_eV_Å": 0}, "ground_state": {"method": "r²SCAN+rVV10", "program": "dft", "energy_above_hull_meV_per_atom": 77, "magnetic_order": "none"}, "notes_on_the_results": {"notes": ["Without the coupling, neither edge is a threefold level that lies clear of the other bands, so no split-off energy is given."]}, "run_times": {"this_property": ["r²SCAN single point, 2 runs (9 atoms): 7 s (24 k-points) and 25 s (135 k-points) on 4 vCPUs (Intel Xeon).", "r²SCAN single point with band energies, 2 runs (9 atoms, 24 k-points): 11 s (bands at 8 k-points) and 15 s (bands at 46 k-points) on 4 vCPUs (Intel Xeon).", "r²SCAN+SOC single point with band energies (9 atoms, 24 k-points, with a search for the band edges over many further k-points): 19 s on 16 vCPUs (Intel Xeon).", "Together these used 8.9 vCPU-minutes."]}}